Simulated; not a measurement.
{"property": "capture of carriers at a defect's level", "host": "monoclinic ZrO₂", "formula": "ZrO2", "space_group": "P2_1/c", "defect": "Ru on a site of Zr", "symbol": "Ru_Zr", "level": "(0/-1)", "series": ["Capture at the levels of Ru_Zr in monoclinic ZrO₂", "Capture at the (0/-1) level of Ru_Zr in monoclinic ZrO₂, alone and with a neighbouring defect", "Capture at the (0/-1) level of defects on a site of Zr in monoclinic ZrO₂", "Capture at the (0/-1) level of Ru on a cation's site, in several hosts"], "method": "Every value is calculated by DFT, and not measured, in our plane-wave PAW DFT code. Each is under its method's name: the screened hybrid HSE06; DD-r²SCAN, which is r²SCAN with a share of 1/ε∞ = 0.206 of unscreened exact exchange; the middle-range hybrid HISS; or plain r²SCAN, whose gap is too narrow. The cell has 144 sites, on r²SCAN's lattice, with one mean-value k-point and smooth cutoffs centred on 510 eV (HSE06 and HISS) and 540 eV (DD-r²SCAN and r²SCAN). Each charge's start came from a search of many sites, shapes and spins in r²SCAN and HSE06. HSE06 relaxed those starts. To find two states that a downhill path joins, one charge's structure is then given the other charge and relaxed. Each method relaxed both states at those spins, and followed each along the line through the minima, with closed shells kept unpolarised. Lower electronic states were searched for at both minima's structures, and not at the other points. The points take a looser SCF tolerance than the default, which moved a test's energy by under 0.2 meV. Where the carrier leaves its orbital on the defect, the difference of the two curves is extended as a straight line. Levels have Kumagai and Oba's correction (Phys. Rev. B 89, 195205), and count from that method's own band edges. The ions beyond the cell are added, as a second vibration that a point charge displaces, to the relaxation energies, Huang–Rhys factors, light, barriers and cross-sections. Cross-sections follow Alkauskas, Yan and Van de Walle (Phys. Rev. B 90, 075202), on each method's anharmonic curves. All take HSE06's electron–phonon coupling with the bands within 26 meV of the edge, uncorrected for the cell's charge, and a point charge's Sommerfeld factor at HSE06's harmonic mean mass. That analysis is by our own code. There is no spin–orbit coupling, dispersion term, vibrational entropy or narrowing of the gap by vibrations.", "lab_check": {"result": "This kind missed most of the marks that were set before it was compared with measurements. Only its levels passed. The figures are HSE06's, mostly for Si, Ge and GaN, and no gate oxide or silicon nitride was checked.", "levels": "Passed in HSE06 and DD-r²SCAN, and missed in the other two. 55 of 57 were found, and missed by 0.13 eV on average (10% of the gap), and by up to 0.67. DD-r²SCAN's missed by 0.13, HISS's by 0.18 and r²SCAN's by 0.28. Differences within a host missed by 0.14 eV, which is 90% of their mean size, though those over 0.2 eV had the right sign in 93% of pairs. The only three in oxides (Ga₂O₃ and ZnO) were all about 0.4 eV too shallow (34 to 71% of their depth). HSE06's gaps of GaN and AlN are 8% too narrow, and the other hybrids' 5 to 16% too wide. Oxides' gaps may be further off.", "relaxation_energies": "Missed. 20 were too large by 0.17 eV on average (53% of the measured mean), as an offset and not a factor, and the other hybrids' were larger still. In GaN about 0.07 eV of that comes from how the measured ones are defined. Changes within a host were good to 28%, and those over 0.1 eV had the right sign in 96% of pairs. Ten phonon energies were 37% too low, largely as they leave out the ions beyond the cell.", "light": "Missed. All 16 energies were too low, by 0.45 eV on average (17%; DD-r²SCAN's missed by 12% and HISS's by 11%) and by up to 1.3 in ZnO, though changes over 0.2 eV within a host all had the right sign. Ten widths in GaN were within 11% on average, but their order was unreliable.", "cross_sections": "Missed badly. 30 of 44 got a value. The 16 that release under three times their relaxation energy were off by a median factor of 10, and by up to 10⁵. The other 14 were off by a median factor of about 6,000, and by up to 10¹⁰ or more, nearly all too low, as were all 7 at attractive centres.", "barriers": "Missed. The cross-sections' own had a value for only 11, which missed by 0.02 eV on average, or as much as their size. Of the 16 classical barriers on the curves, 8 were under 0.1 eV, and the rest were 0.12 to 2.3 eV. So a high barrier or a small cross-section here doesn't show that the real capture is slow."}, "known_error": "A random sample, of 69 levels of 25 defects, was repeated in HSE06 in a cell about twice as large, at one k-point. In gaps over 2 eV the levels moved by 0.3% of the gap on average, the relaxation energies by 1.5% of their mean and the barriers by 5% of theirs. In narrower gaps those were 1.3%, 7% and 27%, the last mostly in a few cases. Cross-sections typically moved under twofold, but at worst by over 10⁵ (in Ge). By the later, fuller set of those repeats, about one in nine distances between the minima, and one in seven Huang–Rhys factors, moved by 10% or more. Searching 26 crossings in all coordinates changed their barriers by about 20% of their mean, and lowered 5 by over 0.1 eV. In a small cell, VASP's HSE06 repeated 172 sums of the two relaxation energies to 0.3% of their mean in the wider gaps, and to 0.5% in the narrower. In one more it ended in another electronic state, and was 55% higher. A barrier that rests on an extended curve is rough. Searching 47 defects again, with three times the random moves, found a state that was over 0.1 eV lower at 5 of their 154 stable charges (3%), all in oxides.", "definitions": "Q is the mass-weighted distance along the straight line from the higher charge's minimum (x = 0) to the lower's (x = 1). A charge's relaxation energy is its energy at the other's structure above its own minimum. Its phonon energy is from the cell's curvature along Q about that minimum, and its Huang–Rhys factor counts the phonons in its relaxation. A barrier on the curves is the least classical energy at which the two states meet, with the carrier at its band's edge. Tunnelling or a crossing off the line can make a real activation energy far lower, and a repulsive centre's field adds to it. Marcus's is (released − λ)²/4λ, for the mean relaxation energy λ, where the two are within twofold. A capture is inverted if it releases more than the final charge's relaxation energy. Light's energies are vertical ones, between the level and that band's edge. They're given where they lie in the gap and both charges keep the carrier on the defect, and don't show that it glows. A width is at half height, for a Gaussian. It takes one vibration along the line for all those in the cell, and so is narrower than they would give wherever soft and stiff ones both take part. A cross-section is for direct capture by many phonons alone, into one final structure, and is the coefficient over √(3kT/m), with the density-of-states mass. It leaves out capture through excited or hydrogen-like states, other vibrations, Auger capture and light, so a real one can be far larger. The carrier is taken to be in its band, though many oxides trap holes by themselves. A host's atom between the sites, with an empty site beside it, has sometimes just swung aside by about 1 Å, with its bonds whole. A small v is a vacancy.", "notes_with_values_in_HSE06_unless_they_name_another_method": ["In this host HSE06 traps a hole with no defect, about 0.18 eV from its band's edge. So a defect binds one only by as much as its level is deeper than that."], "band_gap_eV": {"HSE06": 5.29, "DD-r²SCAN": 6.01, "HISS": 6.14, "r²SCAN": 4.15}, "level_above_valence_band_eV": {"HSE06": 2.77, "DD-r²SCAN": 3.14, "HISS": 3.14, "r²SCAN": 2.25}, "distance_between_the_minima_u½Å": {"HSE06": 1.41, "DD-r²SCAN": 1.41, "HISS": 1.42, "r²SCAN": 1.27}, "longest_move_of_an_atom_Å": {"HSE06": 0.13, "DD-r²SCAN": 0.13, "HISS": 0.14, "r²SCAN": 0.11}, "part_of_each_relaxation_energy_from_ions_beyond_the_cell_eV": 0.27, "states": [{"charge": 0, "net_spin_μB": 2, "structure_in_HSE06": "One Ru lies on a 7-fold site of Zr, with 6 O at 1.89 to 2.17 Å.", "relaxation_energy_eV": {"HSE06": 0.83, "DD-r²SCAN": 0.86, "HISS": 0.93, "r²SCAN": 0.74}, "phonon_energy_meV": {"HSE06": 50, "DD-r²SCAN": 51, "HISS": 54, "r²SCAN": 50}, "Huang_Rhys_factor": {"HSE06": 14.0, "DD-r²SCAN": 15.0, "HISS": 15.0, "r²SCAN": 13.0}}, {"charge": -1, "net_spin_μB": 1, "structure_in_HSE06": "One Ru lies on a 7-fold site of Zr, with 6 O at 1.99 to 2.23 Å.", "relaxation_energy_eV": {"HSE06": 0.86, "DD-r²SCAN": 0.89, "HISS": 0.96, "r²SCAN": 0.75}, "phonon_energy_meV": {"HSE06": 50, "DD-r²SCAN": 51, "HISS": 53, "r²SCAN": 50}, "Huang_Rhys_factor": {"HSE06": 15.0, "DD-r²SCAN": 15.0, "HISS": 16.0, "r²SCAN": 13.0}}], "electron_capture": {"reaction": "Ru_Zr(0) + e⁻ → Ru_Zr(-1)", "centre": "neutral", "energy_released_eV": {"HSE06": 2.52, "DD-r²SCAN": 2.87, "HISS": 2.99, "r²SCAN": 1.9}, "barrier_rests_on_an_extended_curve_in": "DD-r²SCAN and r²SCAN", "Marcus's_barrier_eV": {"HSE06": 0.82, "DD-r²SCAN": 1.13, "HISS": 1.12, "r²SCAN": 0.45}, "emitted_light_eV": {"HSE06": 1.66, "DD-r²SCAN": 1.98, "HISS": 2.03, "r²SCAN": 1.15}, "its_width_at_0_K_eV": {"HSE06": 0.54, "DD-r²SCAN": 0.55, "HISS": 0.58, "r²SCAN": 0.51}, "absorbed_light_that_frees_the_carrier_eV": {"HSE06": 3.36, "DD-r²SCAN": 3.73, "HISS": 3.92, "r²SCAN": 2.65}, "direct_multiphonon_cross_section_at_300_K_cm²": {"HSE06": 3.5e-21, "DD-r²SCAN": 3.1e-23, "HISS": 4.5e-23, "r²SCAN": 1.2e-18}, "its_range_among_the_hybrids_in_decades": 2.1, "in_HSE06": {"coupling_eV_per_u½Å": 0.027, "coupling_taken_at": "Ru_Zr(-1)", "Sommerfeld_factor_at_300_K": 1.0, "coefficient_at_300_K_cm³_per_s": 2.3e-14, "cross_section_cm²": {"150 K": 1.2e-21, "450 K": 1.8e-20}, "its_activation_energy_near_300_K_eV": 0.08}}, "hole_capture": {"reaction": "Ru_Zr(-1) + h⁺ → Ru_Zr(0)", "centre": "attractive", "energy_released_eV": {"HSE06": 2.77, "DD-r²SCAN": 3.14, "HISS": 3.14, "r²SCAN": 2.25}, "barrier_rests_on_an_extended_curve_in": "HSE06, DD-r²SCAN, HISS and r²SCAN", "Marcus's_barrier_eV": {"HSE06": 1.08, "DD-r²SCAN": 1.46, "HISS": 1.28, "r²SCAN": 0.76}, "emitted_light_eV": {"HSE06": 1.93, "DD-r²SCAN": 2.28, "HISS": 2.22, "r²SCAN": 1.51}, "its_width_at_0_K_eV": {"HSE06": 0.52, "DD-r²SCAN": 0.53, "HISS": 0.55, "r²SCAN": 0.5}, "absorbed_light_that_frees_the_carrier_eV": {"HSE06": 3.63, "DD-r²SCAN": 4.03, "HISS": 4.1, "r²SCAN": 3.0}, "doubts_on_the_cross_section": "In HSE06 the capture releases over three times its relaxation energy, where one vibration gives far too little, and other routes usually take over. The coupling along the line is very weak, as it is where symmetry forbids it, so other vibrations, or a band just past the edge, may carry the capture. An attractive centre often captures much faster through its hydrogen-like states.", "direct_multiphonon_cross_section_at_300_K_cm²": {"HSE06": "under 1e-24", "DD-r²SCAN": "under 1e-24", "HISS": "under 1e-24", "r²SCAN": 4.7e-22}, "in_HSE06": {"coupling_eV_per_u½Å": 0.0018, "coupling_taken_at": "Ru_Zr(0)", "Sommerfeld_factor_at_300_K": 13.0}}, "agreement_between_methods": {"the_level_lies": {"in the gap's upper half": "HSE06, DD-r²SCAN, HISS and r²SCAN"}, "the_lower_barrier_on_the_curves_is": {"the electron's": "HSE06, DD-r²SCAN, HISS and r²SCAN"}, "the_electron's_capture_is": {"inverted": "HSE06, DD-r²SCAN, HISS and r²SCAN"}, "the_hole's_capture_is": {"inverted": "HSE06, DD-r²SCAN, HISS and r²SCAN"}, "range_of_λ_among_the_hybrids_as_percent_of_its_mean": 11}, "atoms_in_HSE06": {"orbital_that_takes_the_carrier": "By Löwdin's projections at x = 0.5 and one k-point, which can make like atoms differ, it has 76% on Ru1 (mostly d) and 6% on O1 (mostly p), and 0% on the half of the atoms that is furthest from the defect.", "bonds_and_near_distances_that_change_most_Å_from_0_to_-1": ["O1–Ru1 1.886 → 1.992", "O4–Ru1 2.060 → 2.159", "Zr2–O1 2.109 → 2.018", "O3–Ru1 2.024 → 2.111", "Zr1–O4 2.308 → 2.224", "Zr3–O3 2.119 → 2.036"], "columns": "atom | place at x = 0, in Å from the defect's middle | move to x = 1, in Å | moments at x = 0 and 1, in μB | Bader charges likewise", "nearest_atoms": ["Ru1 | 0.00 0.00 0.00 | 0.04 -0.01 0.01 | 1.56 0.85 | 1.96 1.61", "O1 | -1.57 1.03 -0.08 | -0.08 0.00 0.00 | 0.16 0.03 | -1.17 -1.24", "O3 | -1.00 -1.50 0.92 | -0.06 -0.04 0.03 | 0.05 0.00 | -1.23 -1.26", "O4 | 1.57 -1.15 -0.68 | 0.10 -0.04 -0.07 | 0.07 0.02 | -1.30 -1.33", "O6 | 0.75 1.27 1.60 | 0.01 0.06 0.04 | 0.02 0.01 | -1.31 -1.33", "O7 | 1.38 -1.31 2.05 | -0.02 0.03 -0.04 | 0.02 0.04 | -1.34 -1.35", "Zr1 | 2.76 0.34 -1.97 | -0.01 -0.01 0.01 | 0.01 0.00 | 2.73 2.73", "Zr2 | -2.83 2.54 0.68 | 0.02 -0.03 -0.02 | 0.02 0.01 | 2.73 2.71", "Zr3 | -2.75 -2.67 0.64 | 0.01 0.01 0.02 | 0.00 0.00 | 2.73 2.72"]}, "curves_in_HSE06": {"columns": "x | Q in u½Å | the cell's energy in eV above its own minimum, of Ru_Zr(0) | of Ru_Zr(-1). Brackets mark a point that the curve leaves out, as one charge's electrons are changing their state there or before it, and a dash one that wasn't obtained.", "points": ["-1.95 | -2.74 | 2.616 | –", "-1.46 | -2.05 | 1.414 | (3.690)", "-0.98 | -1.37 | 0.613 | 2.361", "-0.49 | -0.69 | 0.149 | 1.328", "0.00 | 0.00 | 0.000 | 0.594", "0.25 | 0.35 | 0.037 | 0.333", "0.50 | 0.70 | 0.146 | 0.148", "0.75 | 1.06 | 0.323 | 0.037", "1.00 | 1.41 | 0.565 | 0.000", "1.49 | 2.09 | (1.192) | 0.139", "2.01 | 2.83 | – | 0.600", "2.54 | 3.58 | – | 1.401", "3.10 | 4.37 | – | 2.602"]}, "host_crystal": {"primitive_cell_Å": ["5.1534 0.0000 -0.0098", "0.0000 5.2249 0.0000", "-0.8617 0.0000 5.2606"], "supercell_matrix": [[-1, -2, -1], [1, -2, 1], [-2, 1, 1]], "nearest_image_Å": 12.5, "means_over_directions_in_r²SCAN": {"optical_permittivity": 4.86, "static_permittivity": 20.1, "mean_longitudinal_optical_phonon_meV": 87}, "masses_of_one_band_and_valley_in_HSE06": {"electron": {"density_of_states": 3.1, "harmonic_mean": 1.4}, "hole": {"density_of_states": 3.3, "harmonic_mean": 2.6}}}, "run_times": ["HSE06 relaxation and search for lower electronic states in our DFT code, 3 runs (144 atoms): 42 to 47 s each on one H200.", "HSE06 in our DFT code: both charges' relaxations, the points of both curves, and the searches for lower electronic states (144 atoms): 307 s on one H200.", "HSE06 relaxation of the perfect supercell, and band edges in the primitive cell, in our DFT code (144 atoms): 16 s on one H200.", "HSE06 electron–phonon couplings with the band edges in our DFT code (144 atoms): 186 s on one H200.", "DD-r²SCAN in our DFT code: both charges' relaxations, the points of both curves, and the searches for lower electronic states (144 atoms): 409 s on one H200.", "DD-r²SCAN relaxation of the perfect supercell, and band edges in the primitive cell, in our DFT code (144 atoms): 24 s on one H200.", "HISS in our DFT code: both charges' relaxations, the points of both curves, and the searches for lower electronic states (144 atoms): 483 s on one H200.", "HISS relaxation of the perfect supercell, and band edges in the primitive cell, in our DFT code (144 atoms): 33 s on one H200.", "r²SCAN in our DFT code: both charges' relaxations, the points of both curves, and the searches for lower electronic states (144 atoms): 793 s on 32 vCPUs (AMD EPYC).", "r²SCAN relaxation of the perfect supercell, and band edges in the primitive cell, in our DFT code (144 atoms): 12 s on 32 vCPUs (AMD EPYC)."]}